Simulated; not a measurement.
{"material": "amorphous Ti₁O₁.₂₂N₀.₅₂ on Ge", "family": "amorphous insulators on silicon, germanium and other cubic channels", "design": {"channel": "Ge", "host": "Ti", "guest": null, "share": 0.5, "nitrogen": 0.3}, "what": "one periodic stack of amorphous Ti₁O₁.₂₂N₀.₅₂ and Ge(001), with two interfaces", "formula": "Ti49Ge88N30O69", "method": "A stack is periodic, with two abrupt interfaces on Ge(001), and has no native oxide, interlayer, hydrogen or fixed charge. The insulator has just enough extra anions to take the electrons of the faces' cut bonds. The insulator was melted and quenched between the faces by the learned potential PET-MAD, with every mass set to 25 u, under restraints that keep the channel whole, its back bonds free of anions, the anions apart and the film unpolarised. Then r²SCAN relaxed it for up to about eight steps at one k-point, with the channel's inner planes held, and lined up the two sides by the potentials at their atoms. The insulator's edges are medians over 6 cells of the glass alone, which PET-MAD quenched and r²SCAN relaxed. They are from PBE0 with 1/ε∞ of exact exchange, in one snapshot of PET-MAD's zero-point and 300 K vibrations. The channel's edges are HSE06's at r²SCAN's lattice, with the valence edge raised as spin–orbit coupling raises r²SCAN's. The code is our DFT code, but for the channel's lattice and spin–orbit shift and the glass's ε∞, which are VASP's.", "check_against_measurements": {"summary": "This method failed its check, against internal photoemission from one group on 12 channels and photoemission from seven groups on silicon. Between channels, a change in the insulator's conduction edge over the channel's valence edge was 0.68 eV off (root mean square), where 0.5 was allowed and predicting no change gives 0.70. A change of insulator was 0.69 eV off for electrons, against 0.64, and 0.87 for holes, against 0.92. Without silica, both were about twice as far off as predicting no change. Against internal photoemission, the conduction edges of insulators other than silica lay 0.5 eV too low on silicon, on average, and 0.5 eV too high on germanium. Barriers for holes were 0.7 eV too high on average, and Al₂O₃'s and HfO₂'s on silicon 0.9 to 2.3 eV too high. Nine of the alloy channels weren't compared, SiGe among them. The channel's gap, which the barrier for electrons subtracts, is unchecked, as are the density, the permittivity and the bonds.", "properties": {}}, "caveats": ["The potential feels no long-range field, and it sets where the ions near the interface end up, and so the interface's dipole. Melting eight pairs again in r²SCAN moved their mean barriers by up to 0.7 eV, and the standard errors leave that out.", "A stack has a gap if r²SCAN gives it over 0.3 eV at its one k-point. The others are averaged in, and the mean is unsound if they are the majority.", "By our own rule, a cell is partly crystallised if its cations' strongest Bragg peak is over half a perfect crystal's. Glassy ones have 0.15 to 0.4 of it, and some lie between.", "The hybrid's gaps of these glasses can miss those of real films by about 2 eV either way. Silica's is 9.9 eV against a measured 8.9 (Afanas'ev and Stesmans, 2000)."], "this_stack": {"electron_barrier_ev": 1.198, "hole_barrier_ev": 1.27, "r2scan_gap_at_one_k_point_ev": 0.457}, "mean_of_all_stacks": {"electron_barrier_ev": 0.799, "hole_barrier_ev": 1.669, "percent_with_a_gap": 90.0}, "partly_crystallised": false, "strongest_bragg_peak_of_the_cations": 0.325, "mean_atom_of_the_channel_faces": {"bonds_to_insulator_anions": 2.0, "bonds_to_insulator_cations": 0.312, "bonds_along_the_face": 0.0, "share_with_under_four_bonds": 0.062}, "largest_force_left_ev_angstrom": 0.119, "quench_ps": 13.8, "structure_from_learned_potential": {"lattice_angstrom": [[11.361, 0.0, 0.0], [0.0, 11.361, 0.0], [0.0, 0.0, 30.639]], "sites_fractional": [["Ge", 0.9769, 0.9834, 0.4557], ["Ge", 0.2576, 0.2826, 0.4672], ["Ge", 0.0026, 0.5024, 0.4557], ["Ge", 0.2128, 0.7137, 0.4619], ["Ge", 0.5299, 0.026, 0.4806], ["Ge", 0.7991, 0.2813, 0.4697], ["Ge", 0.478, 0.4714, 0.4561], ["Ge", 0.7577, 0.776, 0.4672], ["Ge", 0.1316, 0.3786, 0.4122], ["Ge", 0.3748, 0.1173, 0.4278], ["Ge", 0.123, 0.8684, 0.4153], ["Ge", 0.3703, 0.6232, 0.4159], ["Ge", 0.6314, 0.3595, 0.4193], ["Ge", 0.8724, 0.1346, 0.4147], ["Ge", 0.6141, 0.889, 0.4217], ["Ge", 0.8599, 0.627, 0.4185], ["Ge", 0.0035, 0.2513, 0.3695], ["Ge", 0.2518, 0.0019, 0.374], ["Ge", 0.9934, 0.7449, 0.371], ["Ge", 0.2523, 0.503, 0.3678], ["Ge", 0.4959, 0.238, 0.3741], ["Ge", 0.746, 0.0005, 0.3718], ["Ge", 0.5017, 0.7536, 0.3732], ["Ge", 0.7446, 0.4961, 0.3719], ["Ge", 0.125, 0.125, 0.3244], ["Ge", 0.375, 0.375, 0.3244], ["Ge", 0.125, 0.625, 0.3244], ["Ge", 0.375, 0.875, 0.3244], ["Ge", 0.625, 0.125, 0.3244], ["Ge", 0.875, 0.375, 0.3244], ["Ge", 0.625, 0.625, 0.3244], ["Ge", 0.875, 0.875, 0.3244], ["Ge", 0.0, 0.0, 0.2781], ["Ge", 0.25, 0.25, 0.2781], ["Ge", 0.0, 0.5, 0.2781], ["Ge", 0.25, 0.75, 0.2781], ["Ge", 0.5, 0.0, 0.2781], ["Ge", 0.75, 0.25, 0.2781], ["Ge", 0.5, 0.5, 0.2781], ["Ge", 0.75, 0.75, 0.2781], ["Ge", 0.125, 0.375, 0.2317], ["Ge", 0.375, 0.125, 0.2317], ["Ge", 0.125, 0.875, 0.2317], ["Ge", 0.375, 0.625, 0.2317], ["Ge", 0.625, 0.375, 0.2317], ["Ge", 0.875, 0.125, 0.2317], ["Ge", 0.625, 0.875, 0.2317], ["Ge", 0.875, 0.625, 0.2317], ["Ge", 0.0, 0.25, 0.1854], ["Ge", 0.25, 0.0, 0.1854], ["Ge", 0.0, 0.75, 0.1854], ["Ge", 0.25, 0.5, 0.1854], ["Ge", 0.5, 0.25, 0.1854], ["Ge", 0.75, 0.0, 0.1854], ["Ge", 0.5, 0.75, 0.1854], ["Ge", 0.75, 0.5, 0.1854], ["Ge", 0.125, 0.125, 0.139], ["Ge", 0.375, 0.375, 0.139], ["Ge", 0.125, 0.625, 0.139], ["Ge", 0.375, 0.875, 0.139], ["Ge", 0.625, 0.125, 0.139], ["Ge", 0.875, 0.375, 0.139], ["Ge", 0.625, 0.625, 0.139], ["Ge", 0.875, 0.875, 0.139], ["Ge", 0.999, 0.997, 0.0924], ["Ge", 0.2565, 0.2465, 0.0924], ["Ge", 0.0001, 0.4955, 0.0918], ["Ge", 0.2545, 0.7484, 0.0925], ["Ge", 0.5031, 0.9962, 0.0928], ["Ge", 0.7556, 0.2508, 0.0902], ["Ge", 0.5049, 0.4944, 0.0913], ["Ge", 0.7554, 0.7487, 0.0933], ["Ge", 0.1286, 0.366, 0.0466], ["Ge", 0.381, 0.1195, 0.0464], ["Ge", 0.1246, 0.8701, 0.0477], ["Ge", 0.3826, 0.624, 0.0464], ["Ge", 0.6351, 0.3786, 0.0422], ["Ge", 0.8823, 0.1228, 0.0438], ["Ge", 0.6398, 0.8825, 0.0475], ["Ge", 0.8598, 0.6081, 0.0468], ["Ge", 0.0379, 0.2152, 0.9983], ["Ge", 0.2366, 0.0073, 0.0019], ["Ge", 0.0067, 0.7243, 0.0077], ["Ge", 0.2348, 0.5153, 0.003], ["Ge", 0.5221, 0.2316, 0.0002], ["Ge", 0.7308, 0.0303, 0.9959], ["Ge", 0.5336, 0.7356, 0.0052], ["Ge", 0.7385, 0.5065, 0.9836], ["O", 0.8319, 0.7963, 0.7899], ["O", 0.0952, 0.8698, 0.8093], ["O", 0.0943, 0.2486, 0.7536], ["N", 0.1485, 0.1196, 0.972], ["O", 0.3713, 0.3862, 0.4856], ["O", 0.7145, 0.397, 0.9387], ["O", 0.6403, 0.635, 0.975], ["O", 0.5467, 0.2473, 0.775], ["O", 0.2218, 0.2627, 0.8994], ["O", 0.2989, 0.3004, 0.5949], ["O", 0.3005, 0.0471, 0.749], ["Ti", 0.1332, 0.7406, 0.7714], ["Ti", 0.1676, 0.132, 0.7135], ["N", 0.5832, 0.8698, 0.6076], ["N", 0.6316, 0.1232, 0.6994], ["Ti", 0.9136, 0.6863, 0.6435], ["O", 0.7467, 0.5448, 0.7558], ["Ti", 0.0964, 0.3483, 0.8668], ["O", 0.8591, 0.6664, 0.6976], ["Ti", 0.34, 0.4005, 0.7174], ["N", 0.6198, 0.129, 0.9699], ["O", 0.1056, 0.2017, 0.6656], ["N", 0.7724, 0.7456, 0.6177], ["Ti", 0.4343, 0.9001, 0.9114], ["O", 0.5101, 0.469, 0.7222], ["Ti", 0.4531, 0.2895, 0.8181], ["O", 0.3462, 0.9038, 0.8475], ["Ti", 0.653, 0.1302, 0.7601], ["Ti", 0.8758, 0.6621, 0.7566], ["O", 0.2959, 0.9491, 0.9517], ["O", 0.9228, 0.9491, 0.6633], ["O", 0.8335, 0.9617, 0.5614], ["Ti", 0.0075, 0.5553, 0.8338], ["Ti", 0.8439, 0.7415, 0.8478], ["O", 0.9745, 0.2505, 0.8839], ["O", 0.318, 0.2469, 0.699], ["O", 0.4788, 0.759, 0.8747], ["O", 0.6742, 0.8973, 0.6895], ["O", 0.9257, 0.3822, 0.4859], ["O", 0.4335, 0.5954, 0.79], ["Ti", 0.1931, 0.835, 0.8561], ["Ti", 0.5857, 0.5968, 0.7568], ["O", 0.0009, 0.7052, 0.867], ["O", 0.4715, 0.6678, 0.5528], ["N", 0.1565, 0.4433, 0.8193], ["N", 0.2448, 0.6949, 0.8191], ["N", 0.7087, 0.7424, 0.5227], ["Ti", 0.7022, 0.2374, 0.6581], ["N", 0.7394, 0.115, 0.8797], ["Ti", 0.3164, 0.9063, 0.7159], ["N", 0.8609, 0.1908, 0.6871], ["Ti", 0.4041, 0.0116, 0.7966], ["N", 0.0382, 0.3364, 0.5836], ["O", 0.9226, 0.5394, 0.6211], ["O", 0.3727, 0.1558, 0.8251], ["Ti", 0.3109, 0.5074, 0.8186], ["Ti", 0.6304, 0.7557, 0.651], ["O", 0.2093, 0.7805, 0.7214], ["N", 0.9657, 0.1238, 0.5857], ["Ti", 0.918, 0.1972, 0.7473], ["Ti", 0.394, 0.8058, 0.5494], ["O", 0.9157, 0.3816, 0.7419], ["O", 0.9628, 0.3898, 0.8174], ["Ti", 0.8889, 0.3915, 0.9212], ["O", 0.3571, 0.3813, 0.7805], ["Ti", 0.542, 0.4718, 0.6626], ["Ti", 0.3448, 0.3665, 0.9166], ["N", 0.8132, 0.2831, 0.6094], ["O", 0.8751, 0.9159, 0.8532], ["Ti", 0.7977, 0.1296, 0.5743], ["Ti", 0.794, 0.0237, 0.6894], ["Ti", 0.2779, 0.9882, 0.6194], ["O", 0.9549, 0.104, 0.8108], ["O", 0.5436, 0.3054, 0.6392], ["O", 0.728, 0.7685, 0.8903], ["O", 0.0552, 0.7612, 0.6516], ["O", 0.1594, 0.9959, 0.8818], ["Ti", 0.5628, 0.8488, 0.7428], ["Ti", 0.0713, 0.4099, 0.7614], ["Ti", 0.5913, 0.6991, 0.9126], ["Ti", 0.0701, 0.6536, 0.9224], ["N", 0.387, 0.4284, 0.8633], ["O", 0.1798, 0.5467, 0.5702], ["Ti", 0.5597, 0.0097, 0.6479], ["Ti", 0.7989, 0.4173, 0.7954], ["O", 0.162, 0.0072, 0.5797], ["Ti", 0.9745, 0.2335, 0.6308], ["Ti", 0.7623, 0.956, 0.8937], ["O", 0.5827, 0.5399, 0.4901], ["Ti", 0.6365, 0.41, 0.8758], ["N", 0.8139, 0.0291, 0.7509], ["O", 0.5813, 0.5511, 0.8969], ["O", 0.7007, 0.4923, 0.5683], ["N", 0.031, 0.6039, 0.7717], ["Ti", 0.8521, 0.1957, 0.8452], ["O", 0.7088, 0.4256, 0.6637], ["Ti", 0.1876, 0.3839, 0.5658], ["N", 0.5841, 0.6986, 0.7125], ["Ti", 0.5778, 0.1272, 0.9077], ["O", 0.7938, 0.3632, 0.8654], ["Ti", 0.6163, 0.6097, 0.541], ["O", 0.031, 0.0451, 0.5059], ["O", 0.028, 0.8022, 0.5604], ["N", 0.8192, 0.205, 0.5201], ["O", 0.5875, 0.7454, 0.7932], ["Ti", 0.0548, 0.8867, 0.6881], ["N", 0.0899, 0.6149, 0.4851], ["O", 0.4476, 0.2966, 0.9549], ["N", 0.2556, 0.7593, 0.5172], ["O", 0.878, 0.8758, 0.4756], ["O", 0.8736, 0.535, 0.9531], ["N", 0.7834, 0.2434, 0.7879], ["O", 0.1959, 0.7397, 0.9066], ["O", 0.6327, 0.4393, 0.8176], ["N", 0.5625, 0.0019, 0.7825], ["Ti", 0.0164, 0.9658, 0.5594], ["Ti", 0.7928, 0.4464, 0.6125], ["Ti", 0.388, 0.2534, 0.64], ["O", 0.3781, 0.4374, 0.6595], ["O", 0.4111, 0.0804, 0.9074], ["O", 0.9435, 0.3005, 0.9652], ["O", 0.5528, 0.2663, 0.8736], ["N", 0.0393, 0.481, 0.8968], ["N", 0.693, 0.0884, 0.6222], ["O", 0.1196, 0.6169, 0.9858], ["N", 0.4002, 0.8488, 0.7675], ["N", 0.2009, 0.9804, 0.6751], ["Ti", 0.0006, 0.2427, 0.5347], ["O", 0.2788, 0.4822, 0.9491], ["Ti", 0.1276, 0.6781, 0.5425], ["O", 0.4567, 0.904, 0.6888], ["N", 0.1573, 0.2861, 0.5138], ["Ti", 0.2376, 0.0897, 0.9151], ["O", 0.801, 0.9581, 0.9518], ["O", 0.1962, 0.462, 0.7255], ["Ti", 0.7242, 0.8458, 0.5736], ["O", 0.0422, 0.042, 0.7352], ["N", 0.4124, 0.0897, 0.6289], ["O", 0.4536, 0.9184, 0.5134], ["O", 0.9791, 0.7601, 0.9523], ["Ti", 0.4214, 0.7467, 0.8147], ["O", 0.9913, 0.8223, 0.7408], ["N", 0.4914, 0.798, 0.9538], ["O", 0.5624, 0.6078, 0.6334], ["N", 0.845, 0.5861, 0.8261], ["O", 0.3294, 0.8456, 0.6021], ["Ti", 0.933, 0.954, 0.7843], ["O", 0.588, 0.9602, 0.8982]]}, "structure_after_r2scan": {"lattice_angstrom": [[11.361, 0.0, 0.0], [0.0, 11.361, 0.0], [0.0, 0.0, 30.639]], "sites_fractional": [["Ge", 0.9771, 0.9838, 0.4566], ["Ge", 0.2553, 0.2844, 0.4683], ["Ge", 0.0034, 0.504, 0.4565], ["Ge", 0.2141, 0.7131, 0.4635], ["Ge", 0.5297, 0.0263, 0.4865], ["Ge", 0.8008, 0.282, 0.4698], ["Ge", 0.4779, 0.4713, 0.456], ["Ge", 0.7554, 0.7787, 0.4682], ["Ge", 0.13, 0.379, 0.4115], ["Ge", 0.3773, 0.1148, 0.4268], ["Ge", 0.1246, 0.8689, 0.4167], ["Ge", 0.3704, 0.6244, 0.4166], ["Ge", 0.6314, 0.3613, 0.4187], ["Ge", 0.8736, 0.135, 0.415], ["Ge", 0.6101, 0.893, 0.4214], ["Ge", 0.8591, 0.6282, 0.4182], ["Ge", 0.0032, 0.2505, 0.3692], ["Ge", 0.252, 0.0019, 0.3737], ["Ge", 0.9945, 0.7466, 0.3719], ["Ge", 0.2531, 0.5034, 0.3683], ["Ge", 0.4963, 0.2379, 0.3742], ["Ge", 0.7457, 0.0006, 0.3723], ["Ge", 0.5022, 0.7545, 0.3732], ["Ge", 0.7452, 0.4968, 0.3717], ["Ge", 0.125, 0.125, 0.3244], ["Ge", 0.375, 0.375, 0.3244], ["Ge", 0.125, 0.625, 0.3244], ["Ge", 0.375, 0.875, 0.3244], ["Ge", 0.625, 0.125, 0.3244], ["Ge", 0.875, 0.375, 0.3244], ["Ge", 0.625, 0.625, 0.3244], ["Ge", 0.875, 0.875, 0.3244], ["Ge", 0.0, 0.0, 0.2781], ["Ge", 0.25, 0.25, 0.2781], ["Ge", 0.0, 0.5, 0.2781], ["Ge", 0.25, 0.75, 0.2781], ["Ge", 0.5, 0.0, 0.2781], ["Ge", 0.75, 0.25, 0.2781], ["Ge", 0.5, 0.5, 0.2781], ["Ge", 0.75, 0.75, 0.2781], ["Ge", 0.125, 0.375, 0.2317], ["Ge", 0.375, 0.125, 0.2317], ["Ge", 0.125, 0.875, 0.2317], ["Ge", 0.375, 0.625, 0.2317], ["Ge", 0.625, 0.375, 0.2317], ["Ge", 0.875, 0.125, 0.2317], ["Ge", 0.625, 0.875, 0.2317], ["Ge", 0.875, 0.625, 0.2317], ["Ge", 0.0, 0.25, 0.1854], ["Ge", 0.25, 0.0, 0.1854], ["Ge", 0.0, 0.75, 0.1854], ["Ge", 0.25, 0.5, 0.1854], ["Ge", 0.5, 0.25, 0.1854], ["Ge", 0.75, 0.0, 0.1854], ["Ge", 0.5, 0.75, 0.1854], ["Ge", 0.75, 0.5, 0.1854], ["Ge", 0.125, 0.125, 0.139], ["Ge", 0.375, 0.375, 0.139], ["Ge", 0.125, 0.625, 0.139], ["Ge", 0.375, 0.875, 0.139], ["Ge", 0.625, 0.125, 0.139], ["Ge", 0.875, 0.375, 0.139], ["Ge", 0.625, 0.625, 0.139], ["Ge", 0.875, 0.875, 0.139], ["Ge", 0.9958, 0.9998, 0.0927], ["Ge", 0.254, 0.2489, 0.0926], ["Ge", 0.9981, 0.497, 0.0925], ["Ge", 0.2533, 0.7503, 0.0933], ["Ge", 0.4997, 0.9998, 0.0929], ["Ge", 0.7515, 0.2542, 0.0901], ["Ge", 0.5026, 0.4964, 0.0913], ["Ge", 0.754, 0.7496, 0.0936], ["Ge", 0.1252, 0.3698, 0.0468], ["Ge", 0.3765, 0.1227, 0.0452], ["Ge", 0.1247, 0.8743, 0.0487], ["Ge", 0.378, 0.6263, 0.0462], ["Ge", 0.6339, 0.3852, 0.0406], ["Ge", 0.8763, 0.1249, 0.0436], ["Ge", 0.637, 0.8842, 0.0484], ["Ge", 0.8601, 0.6105, 0.0466], ["Ge", 0.0288, 0.2233, 0.9995], ["Ge", 0.2278, 0.0141, 0.0022], ["Ge", 0.0074, 0.728, 0.0108], ["Ge", 0.2268, 0.5208, 0.0033], ["Ge", 0.5191, 0.2361, 0.0007], ["Ge", 0.7242, 0.0305, 0.996], ["Ge", 0.526, 0.7435, 0.0064], ["Ge", 0.7379, 0.5212, 0.9827], ["O", 0.8068, 0.7953, 0.7888], ["O", 0.0742, 0.8744, 0.812], ["O", 0.0797, 0.2548, 0.7531], ["N", 0.139, 0.1268, 0.9732], ["O", 0.3694, 0.3872, 0.4844], ["O", 0.7118, 0.4077, 0.9404], ["O", 0.6308, 0.6435, 0.9757], ["O", 0.5331, 0.251, 0.7723], ["O", 0.2103, 0.269, 0.9007], ["O", 0.2934, 0.3004, 0.596], ["O", 0.2898, 0.054, 0.7507], ["Ti", 0.1151, 0.7459, 0.7739], ["Ti", 0.1576, 0.1329, 0.7151], ["N", 0.5863, 0.8607, 0.6126], ["N", 0.6262, 0.1199, 0.6996], ["Ti", 0.9106, 0.6842, 0.6441], ["O", 0.7357, 0.55, 0.7549], ["Ti", 0.0861, 0.3554, 0.8668], ["O", 0.826, 0.6857, 0.6942], ["Ti", 0.3268, 0.4081, 0.7168], ["N", 0.6133, 0.1296, 0.9713], ["O", 0.1008, 0.2034, 0.6655], ["N", 0.7794, 0.7428, 0.6133], ["Ti", 0.4196, 0.909, 0.9134], ["O", 0.4991, 0.4742, 0.7242], ["Ti", 0.4437, 0.295, 0.8163], ["O", 0.3328, 0.9116, 0.8487], ["Ti", 0.6414, 0.133, 0.7611], ["Ti", 0.8581, 0.6713, 0.7536], ["O", 0.28, 0.9518, 0.9515], ["O", 0.9164, 0.9517, 0.6645], ["O", 0.829, 0.9652, 0.5614], ["Ti", 0.9856, 0.5595, 0.8346], ["Ti", 0.813, 0.7391, 0.8466], ["O", 0.9621, 0.2597, 0.8845], ["O", 0.3102, 0.2526, 0.6998], ["O", 0.4555, 0.7627, 0.8785], ["O", 0.6712, 0.8968, 0.6913], ["O", 0.9267, 0.3839, 0.4857], ["O", 0.4134, 0.6028, 0.7895], ["Ti", 0.1772, 0.8441, 0.8578], ["Ti", 0.5726, 0.5999, 0.7612], ["O", 0.9684, 0.7078, 0.8682], ["O", 0.4721, 0.6656, 0.5577], ["N", 0.1398, 0.4511, 0.8185], ["N", 0.2275, 0.7042, 0.8204], ["N", 0.7013, 0.7466, 0.5225], ["Ti", 0.6944, 0.2351, 0.6586], ["N", 0.7269, 0.1232, 0.8818], ["Ti", 0.3083, 0.9126, 0.7186], ["N", 0.8543, 0.1897, 0.6882], ["Ti", 0.3939, 0.0193, 0.799], ["N", 0.0344, 0.3334, 0.5834], ["O", 0.9188, 0.5307, 0.628], ["O", 0.3608, 0.1636, 0.8266], ["Ti", 0.2973, 0.5109, 0.8183], ["Ti", 0.6471, 0.7518, 0.6555], ["O", 0.1927, 0.7922, 0.7251], ["N", 0.9602, 0.1222, 0.5874], ["Ti", 0.9074, 0.2008, 0.7477], ["Ti", 0.3923, 0.8022, 0.5527], ["O", 0.899, 0.3844, 0.7425], ["O", 0.9481, 0.3939, 0.8172], ["Ti", 0.8789, 0.3957, 0.9208], ["O", 0.3438, 0.3862, 0.7805], ["Ti", 0.5363, 0.4711, 0.6656], ["Ti", 0.3404, 0.3661, 0.9164], ["N", 0.8076, 0.2838, 0.6103], ["O", 0.85, 0.9194, 0.8504], ["Ti", 0.7909, 0.1346, 0.5755], ["Ti", 0.7896, 0.0223, 0.6924], ["Ti", 0.2709, 0.9888, 0.621], ["O", 0.942, 0.1086, 0.8123], ["O", 0.535, 0.3044, 0.6416], ["O", 0.7051, 0.7751, 0.8907], ["O", 0.048, 0.7618, 0.6546], ["O", 0.1438, 0.0059, 0.8821], ["Ti", 0.552, 0.8515, 0.7451], ["Ti", 0.0578, 0.4161, 0.7617], ["Ti", 0.5735, 0.7035, 0.9142], ["Ti", 0.0355, 0.6627, 0.9232], ["N", 0.372, 0.4347, 0.8635], ["O", 0.1725, 0.5476, 0.572], ["Ti", 0.5543, 0.0071, 0.6491], ["Ti", 0.789, 0.4196, 0.7929], ["O", 0.1571, 0.0084, 0.5801], ["Ti", 0.9714, 0.2329, 0.6316], ["Ti", 0.7431, 0.9625, 0.8934], ["O", 0.5774, 0.5377, 0.4922], ["Ti", 0.6257, 0.4174, 0.8741], ["N", 0.8035, 0.0318, 0.7531], ["O", 0.5688, 0.5546, 0.8979], ["O", 0.7038, 0.497, 0.5692], ["N", 0.0082, 0.6101, 0.7721], ["Ti", 0.8385, 0.2017, 0.8461], ["O", 0.7016, 0.4157, 0.6669], ["Ti", 0.1834, 0.3841, 0.5672], ["N", 0.5746, 0.7045, 0.717], ["Ti", 0.5613, 0.1398, 0.9098], ["O", 0.7799, 0.3658, 0.866], ["Ti", 0.6153, 0.6104, 0.5419], ["O", 0.028, 0.0456, 0.5071], ["O", 0.0254, 0.8014, 0.561], ["N", 0.8186, 0.2082, 0.5208], ["O", 0.5719, 0.7456, 0.7982], ["Ti", 0.0472, 0.8897, 0.6908], ["N", 0.0907, 0.6155, 0.4855], ["O", 0.4551, 0.2902, 0.9506], ["N", 0.2564, 0.7568, 0.5191], ["O", 0.8776, 0.8749, 0.4747], ["O", 0.8679, 0.5529, 0.9483], ["N", 0.769, 0.246, 0.7888], ["O", 0.1637, 0.7465, 0.9066], ["O", 0.6153, 0.4454, 0.8162], ["N", 0.552, 0.0073, 0.7844], ["Ti", 0.0115, 0.966, 0.5607], ["Ti", 0.7852, 0.4462, 0.6161], ["Ti", 0.3809, 0.2518, 0.642], ["O", 0.3716, 0.4429, 0.6598], ["O", 0.3953, 0.088, 0.9097], ["O", 0.9372, 0.3131, 0.9666], ["O", 0.5407, 0.2742, 0.8719], ["N", 0.0266, 0.4865, 0.8961], ["N", 0.6776, 0.093, 0.6199], ["O", 0.1114, 0.6197, 0.9851], ["N", 0.3898, 0.8546, 0.7698], ["N", 0.1928, 0.9829, 0.6764], ["Ti", 0.9989, 0.2392, 0.5354], ["O", 0.2811, 0.4769, 0.952], ["Ti", 0.125, 0.6785, 0.5435], ["O", 0.4505, 0.913, 0.6926], ["N", 0.156, 0.2876, 0.5145], ["Ti", 0.2227, 0.0984, 0.9158], ["O", 0.7876, 0.9589, 0.9506], ["O", 0.1814, 0.4676, 0.7252], ["Ti", 0.7202, 0.8494, 0.5745], ["O", 0.0342, 0.0453, 0.7358], ["N", 0.4064, 0.0881, 0.6301], ["O", 0.4543, 0.9159, 0.5169], ["O", 0.9647, 0.7733, 0.958], ["Ti", 0.4059, 0.7523, 0.8171], ["O", 0.973, 0.8259, 0.7426], ["N", 0.4829, 0.8102, 0.9558], ["O", 0.5765, 0.6051, 0.6383], ["N", 0.8218, 0.5829, 0.8285], ["O", 0.3258, 0.8462, 0.6039], ["Ti", 0.915, 0.9551, 0.7893], ["O", 0.5707, 0.9734, 0.8975]]}, "definitions": "The barrier for holes is the channel's valence edge less the insulator's, and that for electrons is the insulator's conduction edge less the channel's. By our own rule, the glass's valence edge passes over one filled level for every 20 anions, which in oxides usually puts it 0.2 to 0.7 eV under the highest, and with nitrogen can put it further. Its conduction edge passes over up to as many empty levels that are spread over fewer than ten atoms.", "run_times": ["r²SCAN and HSE06 on the channel's crystal in our DFT code (8 atoms): 44 s on 16 vCPUs (Intel Xeon).", "melt, quench and vibrations of the glass with PET-MAD, 6 runs (107 atoms): 1,959 to 2,448 s each on 4 vCPUs (AMD EPYC).", "r²SCAN relaxation of the glass in our DFT code, 6 runs (107 atoms): 174 to 356 s each on 16 vCPUs (AMD EPYC).", "levels of the glass in our DFT code, once with HSE06 and twice with dielectric-dependent PBE0, 6 runs (107 atoms): 289 to 565 s each on 16 vCPUs (AMD EPYC).", "melt and quench of the insulator on the channel with PET-MAD, 10 runs (236 atoms): 527 to 1,369 s each on 16 vCPUs (AMD EPYC, Intel Xeon).", "r²SCAN relaxation of the stack in our DFT code, 10 runs (236 atoms): 321 to 758 s each on 16 vCPUs (AMD EPYC, Intel Xeon)."]}